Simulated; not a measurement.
{"material": "amorphous Sc₀.₉Ta₀.₁O₁.₆ on InGaAs₂", "family": "amorphous insulators on silicon, germanium and other cubic channels", "design": {"channel": "InGaAs2", "host": "Sc", "guest": "Ta", "share": 0.1, "nitrogen": 0}, "what": "one periodic stack of amorphous Sc₀.₉Ta₀.₁O₁.₆ and InGaAs₂(001), with two interfaces", "formula": "Ga24In24Sc50Ta6As40O102", "method": "A stack is periodic, with two abrupt interfaces on InGaAs₂(001), and has no native oxide, interlayer, hydrogen or fixed charge. Both of the channel's faces end in Ga and In. The insulator has just enough extra anions to take the electrons of the faces' cut bonds. The channel is an unstrained, ordered cell of eight atoms, and not a random alloy. The insulator was melted and quenched between the faces by the learned potential PET-MAD, with every mass set to 25 u, under restraints that keep the channel whole, its back bonds free of anions, the anions apart and the film unpolarised. Then r²SCAN relaxed it for up to about eight steps at one k-point, with the channel's inner planes held, and lined up the two sides by the potentials at their atoms. The insulator's edges are medians over 6 cells of the glass alone, which PET-MAD quenched and r²SCAN relaxed. They are from PBE0 with 1/ε∞ of exact exchange, in one snapshot of PET-MAD's zero-point and 300 K vibrations. The channel's edges are HSE06's at r²SCAN's lattice, with the valence edge raised as spin–orbit coupling raises r²SCAN's. The code is our DFT code, but for the channel's lattice and spin–orbit shift and the glass's ε∞, which are VASP's.", "check_against_measurements": {"summary": "This method failed its check, against internal photoemission from one group on 12 channels and photoemission from seven groups on silicon. Between channels, a change in the insulator's conduction edge over the channel's valence edge was 0.68 eV off (root mean square), where 0.5 was allowed and predicting no change gives 0.70. A change of insulator was 0.69 eV off for electrons, against 0.64, and 0.87 for holes, against 0.92. Without silica, both were about twice as far off as predicting no change. Against internal photoemission, the conduction edges of insulators other than silica lay 0.5 eV too low on silicon, on average, and 0.5 eV too high on germanium. Barriers for holes were 0.7 eV too high on average, and Al₂O₃'s and HfO₂'s on silicon 0.9 to 2.3 eV too high. Nine of the alloy channels weren't compared, SiGe among them. The channel's gap, which the barrier for electrons subtracts, is unchecked, as are the density, the permittivity and the bonds.", "properties": {}}, "caveats": ["The potential feels no long-range field, and it sets where the ions near the interface end up, and so the interface's dipole. Melting eight pairs again in r²SCAN moved their mean barriers by up to 0.7 eV, and the standard errors leave that out.", "A stack has a gap if r²SCAN gives it over 0.3 eV at its one k-point. The others are averaged in, and the mean is unsound if they are the majority.", "By our own rule, a cell is partly crystallised if its cations' strongest Bragg peak is over half a perfect crystal's. Glassy ones have 0.15 to 0.4 of it, and some lie between.", "The hybrid's gaps of these glasses can miss those of real films by about 2 eV either way. Silica's is 9.9 eV against a measured 8.9 (Afanas'ev and Stesmans, 2000)."], "this_stack": {"electron_barrier_ev": 2.816, "hole_barrier_ev": 2.417, "r2scan_gap_at_one_k_point_ev": 1.418}, "mean_of_all_stacks": {"electron_barrier_ev": 2.668, "hole_barrier_ev": 2.565, "percent_with_a_gap": 100.0}, "partly_crystallised": false, "strongest_bragg_peak_of_the_cations": 0.218, "mean_atom_of_the_channel_faces": {"bonds_to_insulator_anions": 2.062, "bonds_to_insulator_cations": 0.188, "bonds_along_the_face": 0.0, "share_with_under_four_bonds": 0.062}, "largest_force_left_ev_angstrom": 0.093, "quench_ps": 13.8, "structure_from_learned_potential": {"lattice_angstrom": [[11.782, 0.0, 0.0], [0.0, 11.782, 0.0], [0.0, 0.0, 32.608]], "sites_fractional": [["Ga", 0.003, 0.002, 0.4439], ["In", 0.2839, 0.2562, 0.4577], ["Ga", 0.9855, 0.4812, 0.4554], ["In", 0.2605, 0.7799, 0.4484], ["Ga", 0.5086, 0.9861, 0.4472], ["In", 0.749, 0.2922, 0.4499], ["Ga", 0.4716, 0.5011, 0.4504], ["In", 0.778, 0.7853, 0.4703], ["As", 0.1208, 0.3664, 0.4124], ["As", 0.3988, 0.1294, 0.4064], ["As", 0.1132, 0.8779, 0.4003], ["As", 0.377, 0.6351, 0.4054], ["As", 0.6039, 0.3912, 0.4051], ["As", 0.8781, 0.1384, 0.4082], ["As", 0.6305, 0.8606, 0.4082], ["As", 0.8863, 0.6357, 0.4155], ["Ga", 0.0036, 0.2543, 0.3625], ["In", 0.2574, 0.0089, 0.361], ["Ga", 0.9959, 0.7463, 0.3613], ["In", 0.2439, 0.4964, 0.3631], ["Ga", 0.5022, 0.2532, 0.3599], ["In", 0.75, 1.0, 0.3624], ["Ga", 0.5051, 0.7523, 0.3612], ["In", 0.7568, 0.5128, 0.3636], ["As", 0.1151, 0.125, 0.3161], ["As", 0.385, 0.375, 0.3161], ["As", 0.1151, 0.625, 0.3161], ["As", 0.385, 0.875, 0.3161], ["As", 0.6151, 0.125, 0.3161], ["As", 0.885, 0.375, 0.3161], ["As", 0.6151, 0.625, 0.3161], ["As", 0.885, 0.875, 0.3161], ["Ga", 0.0, 0.0, 0.271], ["In", 0.25, 0.25, 0.271], ["Ga", 0.0, 0.5, 0.271], ["In", 0.25, 0.75, 0.271], ["Ga", 0.5, 0.0, 0.271], ["In", 0.75, 0.25, 0.271], ["Ga", 0.5, 0.5, 0.271], ["In", 0.75, 0.75, 0.271], ["As", 0.1151, 0.375, 0.2258], ["As", 0.385, 0.125, 0.2258], ["As", 0.1151, 0.875, 0.2258], ["As", 0.385, 0.625, 0.2258], ["As", 0.6151, 0.375, 0.2258], ["As", 0.885, 0.125, 0.2258], ["As", 0.6151, 0.875, 0.2258], ["As", 0.885, 0.625, 0.2258], ["Ga", 0.0, 0.25, 0.1807], ["In", 0.25, 0.0, 0.1807], ["Ga", 0.0, 0.75, 0.1807], ["In", 0.25, 0.5, 0.1807], ["Ga", 0.5, 0.25, 0.1807], ["In", 0.75, 0.0, 0.1807], ["Ga", 0.5, 0.75, 0.1807], ["In", 0.75, 0.5, 0.1807], ["As", 0.1151, 0.125, 0.1355], ["As", 0.385, 0.375, 0.1355], ["As", 0.1151, 0.625, 0.1355], ["As", 0.385, 0.875, 0.1355], ["As", 0.6151, 0.125, 0.1355], ["As", 0.885, 0.375, 0.1355], ["As", 0.6151, 0.625, 0.1355], ["As", 0.885, 0.875, 0.1355], ["Ga", 0.9973, 0.0068, 0.0906], ["In", 0.2428, 0.2553, 0.0887], ["Ga", 0.0076, 0.5032, 0.0863], ["In", 0.252, 0.7405, 0.0877], ["Ga", 0.4992, 0.0044, 0.0927], ["In", 0.7492, 0.2526, 0.0911], ["Ga", 0.499, 0.5033, 0.0904], ["In", 0.7464, 0.7543, 0.09], ["As", 0.1203, 0.3763, 0.0373], ["As", 0.3953, 0.1349, 0.0457], ["As", 0.1104, 0.8815, 0.0438], ["As", 0.3866, 0.6121, 0.0406], ["As", 0.6226, 0.3853, 0.0464], ["As", 0.8829, 0.1321, 0.0458], ["As", 0.6144, 0.8906, 0.0473], ["As", 0.8893, 0.6458, 0.0419], ["Ga", 0.9733, 0.2679, 0.9969], ["In", 0.2898, 0.9709, 0.0109], ["Ga", 0.9563, 0.8093, 0.9979], ["In", 0.2912, 0.4535, 0.9875], ["Ga", 0.5272, 0.2495, 0.0007], ["In", 0.7448, 0.0172, 0.9995], ["Ga", 0.4965, 0.7649, 0.0064], ["In", 0.7615, 0.5085, 0.0019], ["Sc", 0.5264, 0.3074, 0.6594], ["O", 0.6145, 0.6455, 0.7455], ["O", 0.4896, 0.5584, 0.583], ["Sc", 0.6759, 0.5144, 0.5953], ["Sc", 0.9, 0.6227, 0.7674], ["Sc", 0.9034, 0.3672, 0.825], ["O", 0.6521, 0.8832, 0.812], ["Sc", 0.8148, 0.379, 0.919], ["O", 0.2894, 0.7289, 0.6123], ["O", 0.5602, 0.1485, 0.6829], ["O", 0.8403, 0.4642, 0.5656], ["Sc", 0.2676, 0.8725, 0.6822], ["O", 0.5735, 0.8432, 0.5916], ["Sc", 0.4097, 0.4503, 0.5362], ["O", 0.6495, 0.8182, 0.5148], ["O", 0.071, 0.3068, 0.5137], ["O", 0.202, 0.0914, 0.8098], ["O", 0.7453, 0.2337, 0.5116], ["Sc", 0.2066, 0.0336, 0.7509], ["Ta", 0.6672, 0.8953, 0.8678], ["O", 0.4544, 0.8903, 0.6589], ["O", 0.8884, 0.7661, 0.5309], ["O", 0.2428, 0.7037, 0.6898], ["Sc", 0.693, 0.0498, 0.6968], ["Sc", 0.8577, 0.0893, 0.5961], ["O", 0.238, 0.5024, 0.6335], ["O", 0.6393, 0.5907, 0.8617], ["Sc", 0.8988, 0.8927, 0.6506], ["O", 0.0236, 0.771, 0.9475], ["O", 0.9482, 0.9284, 0.5932], ["O", 0.9148, 0.9765, 0.7103], ["Sc", 0.8997, 0.3967, 0.6242], ["O", 0.8637, 0.5093, 0.7238], ["Sc", 0.7, 0.7879, 0.7611], ["O", 0.6143, 0.3579, 0.6128], ["O", 0.9949, 0.5225, 0.657], ["O", 0.0736, 0.14, 0.737], ["O", 0.7736, 0.516, 0.6425], ["Sc", 0.9333, 0.6084, 0.5494], ["O", 0.7974, 0.1677, 0.7249], ["O", 0.3818, 0.2273, 0.6338], ["O", 0.1872, 0.8687, 0.7446], ["Sc", 0.8602, 0.6317, 0.6745], ["Sc", 0.5693, 0.9807, 0.5459], ["O", 0.6065, 0.0424, 0.4881], ["O", 0.1718, 0.3896, 0.8311], ["O", 0.3088, 0.9916, 0.8895], ["O", 0.605, 0.7161, 0.9711], ["Ta", 0.1435, 0.6761, 0.928], ["Sc", 0.5401, 0.6937, 0.5385], ["Sc", 0.6419, 0.2505, 0.5658], ["O", 0.029, 0.5393, 0.5063], ["O", 0.5257, 0.6472, 0.6686], ["O", 0.0748, 0.6483, 0.5809], ["Sc", 0.965, 0.1743, 0.8967], ["Sc", 0.4399, 0.4087, 0.9075], ["O", 0.1098, 0.5608, 0.8907], ["O", 0.9935, 0.7422, 0.6684], ["Sc", 0.9169, 0.8614, 0.9027], ["O", 0.9528, 0.5393, 0.82], ["O", 0.7694, 0.0169, 0.6448], ["O", 0.0514, 0.7054, 0.769], ["O", 0.7933, 0.4509, 0.8641], ["O", 0.3969, 0.0042, 0.5551], ["O", 0.6224, 0.4076, 0.7125], ["Sc", 0.3915, 0.8687, 0.5979], ["Sc", 0.275, 0.9661, 0.5138], ["O", 0.274, 0.4188, 0.9241], ["Sc", 0.3163, 0.4544, 0.8046], ["O", 0.8585, 0.9036, 0.9686], ["O", 0.2611, 0.7595, 0.9059], ["O", 0.4285, 0.4464, 0.6743], ["O", 0.2426, 0.6145, 0.8079], ["O", 0.702, 0.654, 0.5641], ["O", 0.8207, 0.2545, 0.5914], ["O", 0.7749, 0.7744, 0.6366], ["Ta", 0.5305, 0.5417, 0.7154], ["O", 0.2791, 0.1509, 0.5111], ["O", 0.9131, 0.3022, 0.6822], ["Sc", 0.6405, 0.1675, 0.9105], ["Sc", 0.6019, 0.8079, 0.6578], ["Sc", 0.0259, 0.4214, 0.7083], ["O", 0.3974, 0.5301, 0.748], ["Sc", 0.0855, 0.6353, 0.8326], ["O", 0.4475, 0.4261, 0.8427], ["O", 0.1059, 0.9214, 0.6713], ["O", 0.2697, 0.5558, 0.5329], ["O", 0.5564, 0.1201, 0.5832], ["Sc", 0.8212, 0.6286, 0.8568], ["O", 0.2842, 0.3494, 0.565], ["O", 0.5984, 0.3272, 0.894], ["O", 0.6245, 0.147, 0.9723], ["O", 0.2883, 0.9817, 0.63], ["O", 0.3883, 0.7803, 0.5418], ["O", 0.1726, 0.2023, 0.8903], ["O", 0.8862, 0.9363, 0.478], ["O", 0.1558, 0.5182, 0.7288], ["Sc", 0.1136, 0.2639, 0.7907], ["Sc", 0.7849, 0.0651, 0.5031], ["O", 0.1567, 0.3253, 0.6817], ["O", 0.8491, 0.7486, 0.7277], ["O", 0.2713, 0.3268, 0.7629], ["O", 0.9786, 0.7376, 0.8662], ["Ta", 0.6141, 0.6475, 0.9177], ["O", 0.4824, 0.5642, 0.9239], ["O", 0.3702, 0.4011, 0.4748], ["O", 0.047, 0.9986, 0.8848], ["Sc", 0.1399, 0.3812, 0.8898], ["O", 0.7457, 0.9979, 0.5561], ["Sc", 0.1982, 0.3212, 0.6215], ["O", 0.4382, 0.3392, 0.9682], ["Ta", 0.948, 0.1399, 0.701], ["O", 0.1915, 0.6084, 0.9741], ["Sc", 0.7845, 0.3526, 0.7357], ["O", 0.0481, 0.3796, 0.5915], ["O", 0.5812, 0.0203, 0.887], ["O", 0.5187, 0.5632, 0.4992], ["O", 0.9824, 0.1068, 0.6454], ["O", 0.1535, 0.9542, 0.5604], ["O", 0.1664, 0.1672, 0.5927], ["O", 0.373, 0.9179, 0.4657], ["O", 0.7862, 0.6921, 0.8036], ["O", 0.1697, 0.8033, 0.5039], ["O", 0.0131, 0.1813, 0.9543], ["O", 0.9351, 0.1218, 0.5374], ["Sc", 0.021, 0.8321, 0.7216], ["Sc", 0.1246, 0.0143, 0.6177], ["Sc", 0.1119, 0.155, 0.5336], ["Sc", 0.9001, 0.3134, 0.5344], ["O", 0.3939, 0.8637, 0.9756], ["Sc", 0.2788, 0.4119, 0.7105], ["O", 0.7989, 0.2096, 0.9064], ["O", 0.8715, 0.3915, 0.4765], ["O", 0.4958, 0.3019, 0.5411], ["Sc", 0.2304, 0.7047, 0.5514], ["Sc", 0.6305, 0.4279, 0.8414], ["Ta", 0.1834, 0.0635, 0.867], ["Sc", 0.385, 0.5849, 0.6316], ["Sc", 0.2132, 0.6671, 0.7498], ["O", 0.9717, 0.3552, 0.8956], ["O", 0.5404, 0.7952, 0.8936], ["Sc", 0.7517, 0.8133, 0.5719], ["O", 0.8067, 0.9693, 0.8769], ["O", 0.7421, 0.3648, 0.7942], ["O", 0.9938, 0.2192, 0.8331], ["Sc", 0.3846, 0.1914, 0.567], ["O", 0.7566, 0.7617, 0.8948], ["O", 0.325, 0.0334, 0.7109], ["O", 0.0986, 0.0229, 0.4882], ["Sc", 0.143, 0.4415, 0.5436], ["Sc", 0.4146, 0.0709, 0.6621], ["O", 0.9769, 0.3465, 0.7646], ["Sc", 0.3933, 0.8614, 0.9132], ["O", 0.6509, 0.8887, 0.7109], ["Sc", 0.1281, 0.6348, 0.6426], ["Sc", 0.0153, 0.8989, 0.5301], ["O", 0.731, 0.5399, 0.9389], ["O", 0.864, 0.3736, 0.9797]]}, "structure_after_r2scan": {"lattice_angstrom": [[11.782, 0.0, 0.0], [0.0, 11.782, 0.0], [0.0, 0.0, 32.608]], "sites_fractional": [["Ga", 0.9983, 0.9899, 0.4467], ["In", 0.2782, 0.2469, 0.4574], ["Ga", 0.9786, 0.4677, 0.4571], ["In", 0.2566, 0.7669, 0.4465], ["Ga", 0.4998, 0.9768, 0.4474], ["In", 0.743, 0.2777, 0.4489], ["Ga", 0.4677, 0.4891, 0.4503], ["In", 0.7706, 0.7737, 0.4698], ["As", 0.1166, 0.3599, 0.4128], ["As", 0.3969, 0.1245, 0.4063], ["As", 0.1108, 0.8738, 0.4005], ["As", 0.3785, 0.6273, 0.4048], ["As", 0.6015, 0.3837, 0.4047], ["As", 0.8795, 0.1306, 0.4088], ["As", 0.6255, 0.8543, 0.4082], ["As", 0.8854, 0.6293, 0.4158], ["Ga", 0.0011, 0.2507, 0.3626], ["In", 0.2541, 0.0057, 0.3615], ["Ga", 0.9925, 0.7432, 0.3616], ["In", 0.2402, 0.492, 0.3635], ["Ga", 0.4994, 0.2496, 0.3598], ["In", 0.7468, 0.9957, 0.3633], ["Ga", 0.5023, 0.7491, 0.3609], ["In", 0.7542, 0.5095, 0.3644], ["As", 0.1151, 0.125, 0.3161], ["As", 0.385, 0.375, 0.3161], ["As", 0.1151, 0.625, 0.3161], ["As", 0.385, 0.875, 0.3161], ["As", 0.6151, 0.125, 0.3161], ["As", 0.885, 0.375, 0.3161], ["As", 0.6151, 0.625, 0.3161], ["As", 0.885, 0.875, 0.3161], ["Ga", 0.0, 0.0, 0.271], ["In", 0.25, 0.25, 0.271], ["Ga", 0.0, 0.5, 0.271], ["In", 0.25, 0.75, 0.271], ["Ga", 0.5, 0.0, 0.271], ["In", 0.75, 0.25, 0.271], ["Ga", 0.5, 0.5, 0.271], ["In", 0.75, 0.75, 0.271], ["As", 0.1151, 0.375, 0.2258], ["As", 0.385, 0.125, 0.2258], ["As", 0.1151, 0.875, 0.2258], ["As", 0.385, 0.625, 0.2258], ["As", 0.6151, 0.375, 0.2258], ["As", 0.885, 0.125, 0.2258], ["As", 0.6151, 0.875, 0.2258], ["As", 0.885, 0.625, 0.2258], ["Ga", 0.0, 0.25, 0.1807], ["In", 0.25, 0.0, 0.1807], ["Ga", 0.0, 0.75, 0.1807], ["In", 0.25, 0.5, 0.1807], ["Ga", 0.5, 0.25, 0.1807], ["In", 0.75, 0.0, 0.1807], ["Ga", 0.5, 0.75, 0.1807], ["In", 0.75, 0.5, 0.1807], ["As", 0.1151, 0.125, 0.1355], ["As", 0.385, 0.375, 0.1355], ["As", 0.1151, 0.625, 0.1355], ["As", 0.385, 0.875, 0.1355], ["As", 0.6151, 0.125, 0.1355], ["As", 0.885, 0.375, 0.1355], ["As", 0.6151, 0.625, 0.1355], ["As", 0.885, 0.875, 0.1355], ["Ga", 0.0007, 0.0022, 0.0906], ["In", 0.2458, 0.2526, 0.0882], ["Ga", 0.0106, 0.4994, 0.0861], ["In", 0.2536, 0.7375, 0.0872], ["Ga", 0.5028, 0.9993, 0.0923], ["In", 0.7513, 0.2496, 0.091], ["Ga", 0.5007, 0.4999, 0.0897], ["In", 0.7505, 0.7492, 0.0898], ["As", 0.1237, 0.3736, 0.0368], ["As", 0.3971, 0.1268, 0.0458], ["As", 0.1126, 0.8764, 0.0427], ["As", 0.3864, 0.6072, 0.0401], ["As", 0.6208, 0.3762, 0.0454], ["As", 0.884, 0.1243, 0.0467], ["As", 0.617, 0.8825, 0.0467], ["As", 0.8924, 0.6388, 0.0415], ["Ga", 0.9762, 0.2586, 0.9987], ["In", 0.2911, 0.966, 0.0086], ["Ga", 0.9618, 0.7989, 0.9965], ["In", 0.3001, 0.4442, 0.9857], ["Ga", 0.5313, 0.2316, 0.9998], ["In", 0.7499, 0.0066, 0.9993], ["Ga", 0.4978, 0.758, 0.0053], ["In", 0.7632, 0.4984, 0.0024], ["Sc", 0.5141, 0.2841, 0.6575], ["O", 0.6062, 0.6225, 0.7429], ["O", 0.4791, 0.5436, 0.5827], ["Sc", 0.6619, 0.4974, 0.5957], ["Sc", 0.8883, 0.5938, 0.7682], ["Sc", 0.8952, 0.343, 0.8242], ["O", 0.6458, 0.8592, 0.8138], ["Sc", 0.8153, 0.3592, 0.9211], ["O", 0.279, 0.7097, 0.6118], ["O", 0.5506, 0.1249, 0.6812], ["O", 0.8267, 0.4432, 0.5665], ["Sc", 0.2567, 0.8459, 0.6805], ["O", 0.5639, 0.823, 0.5904], ["Sc", 0.3955, 0.4346, 0.5358], ["O", 0.6413, 0.801, 0.5144], ["O", 0.0595, 0.3045, 0.5125], ["O", 0.1906, 0.0705, 0.8086], ["O", 0.7341, 0.2202, 0.5104], ["Sc", 0.1933, 0.0069, 0.7503], ["Ta", 0.6547, 0.8648, 0.8699], ["O", 0.4456, 0.8686, 0.6579], ["O", 0.8797, 0.7517, 0.531], ["O", 0.2453, 0.6749, 0.6882], ["Sc", 0.6837, 0.0274, 0.6961], ["Sc", 0.8521, 0.074, 0.5959], ["O", 0.2255, 0.4777, 0.6309], ["O", 0.6316, 0.5605, 0.8635], ["Sc", 0.8987, 0.8714, 0.6486], ["O", 0.0253, 0.7579, 0.946], ["O", 0.9479, 0.9141, 0.5908], ["O", 0.9095, 0.9502, 0.7093], ["Sc", 0.8846, 0.3722, 0.6242], ["O", 0.8526, 0.4832, 0.7236], ["Sc", 0.6906, 0.7627, 0.7613], ["O", 0.6004, 0.3401, 0.6115], ["O", 0.9811, 0.4971, 0.6565], ["O", 0.0637, 0.1174, 0.7359], ["O", 0.7589, 0.4957, 0.6431], ["Sc", 0.9114, 0.5911, 0.5503], ["O", 0.7887, 0.1418, 0.725], ["O", 0.3682, 0.2051, 0.633], ["O", 0.1727, 0.8412, 0.7421], ["Sc", 0.8478, 0.607, 0.6753], ["Sc", 0.5599, 0.9642, 0.5459], ["O", 0.5986, 0.0277, 0.4889], ["O", 0.1667, 0.3697, 0.8306], ["O", 0.3004, 0.9829, 0.8885], ["O", 0.6007, 0.6959, 0.9706], ["Ta", 0.1511, 0.6687, 0.9262], ["Sc", 0.5307, 0.6765, 0.5386], ["Sc", 0.6285, 0.2339, 0.5643], ["O", 0.0118, 0.5274, 0.508], ["O", 0.5181, 0.6238, 0.6667], ["O", 0.0622, 0.6148, 0.5807], ["Sc", 0.9665, 0.1599, 0.9001], ["Sc", 0.4352, 0.3729, 0.9064], ["O", 0.1201, 0.5517, 0.8889], ["O", 0.9824, 0.7149, 0.6692], ["Sc", 0.9088, 0.8443, 0.9025], ["O", 0.9435, 0.5169, 0.8219], ["O", 0.77, 0.9995, 0.6454], ["O", 0.039, 0.6796, 0.769], ["O", 0.7849, 0.4205, 0.8648], ["O", 0.3863, 0.9873, 0.5543], ["O", 0.612, 0.3822, 0.711], ["Sc", 0.3786, 0.8494, 0.5966], ["Sc", 0.264, 0.9498, 0.5135], ["O", 0.2723, 0.3933, 0.9242], ["Sc", 0.3105, 0.433, 0.804], ["O", 0.8599, 0.8902, 0.9683], ["O", 0.2674, 0.7568, 0.9065], ["O", 0.4175, 0.425, 0.6729], ["O", 0.2332, 0.5918, 0.8053], ["O", 0.6998, 0.6342, 0.5631], ["O", 0.8045, 0.2347, 0.5918], ["O", 0.7685, 0.7578, 0.6354], ["Ta", 0.5216, 0.5172, 0.7136], ["O", 0.2689, 0.1363, 0.5088], ["O", 0.9006, 0.2773, 0.6822], ["Sc", 0.6456, 0.13, 0.9085], ["Sc", 0.5921, 0.7851, 0.6577], ["Sc", 0.016, 0.3958, 0.7076], ["O", 0.3911, 0.5043, 0.7473], ["Sc", 0.0766, 0.6166, 0.8314], ["O", 0.4421, 0.4013, 0.8426], ["O", 0.0943, 0.8901, 0.6671], ["O", 0.2571, 0.5412, 0.5339], ["O", 0.5451, 0.1033, 0.5824], ["Sc", 0.8116, 0.6019, 0.8574], ["O", 0.2678, 0.3307, 0.564], ["O", 0.5874, 0.2823, 0.8905], ["O", 0.6274, 0.1285, 0.9709], ["O", 0.2801, 0.9615, 0.6301], ["O", 0.3785, 0.7619, 0.5403], ["O", 0.1622, 0.1859, 0.8897], ["O", 0.8788, 0.9237, 0.4781], ["O", 0.1442, 0.4982, 0.7253], ["Sc", 0.108, 0.2438, 0.7907], ["Sc", 0.7776, 0.0517, 0.5039], ["O", 0.1476, 0.302, 0.6809], ["O", 0.8382, 0.7216, 0.7289], ["O", 0.2608, 0.3072, 0.7622], ["O", 0.971, 0.7214, 0.8653], ["Ta", 0.6019, 0.617, 0.9186], ["O", 0.4772, 0.5278, 0.9273], ["O", 0.3631, 0.3918, 0.4736], ["O", 0.0355, 0.9828, 0.8849], ["Sc", 0.137, 0.3685, 0.8896], ["O", 0.7382, 0.9824, 0.5566], ["Sc", 0.1867, 0.2934, 0.6204], ["O", 0.4381, 0.3165, 0.968], ["Ta", 0.9387, 0.114, 0.6998], ["O", 0.2019, 0.5971, 0.9709], ["Sc", 0.7724, 0.3271, 0.7343], ["O", 0.0333, 0.346, 0.5925], ["O", 0.5532, 0.9784, 0.8927], ["O", 0.5123, 0.5466, 0.4997], ["O", 0.9812, 0.0854, 0.6447], ["O", 0.1608, 0.8891, 0.5634], ["O", 0.1645, 0.1359, 0.5883], ["O", 0.3635, 0.9077, 0.4652], ["O", 0.7722, 0.6612, 0.8039], ["O", 0.1573, 0.7794, 0.4992], ["O", 0.0139, 0.1664, 0.9574], ["O", 0.9255, 0.1175, 0.5368], ["Sc", 0.0051, 0.8041, 0.722], ["Sc", 0.1184, 0.9845, 0.6147], ["Sc", 0.1019, 0.1542, 0.5314], ["Sc", 0.8883, 0.3, 0.534], ["O", 0.4015, 0.8618, 0.9744], ["Sc", 0.2689, 0.3905, 0.7094], ["O", 0.7999, 0.1911, 0.9092], ["O", 0.86, 0.3812, 0.4759], ["O", 0.4805, 0.2846, 0.5404], ["Sc", 0.2175, 0.6949, 0.551], ["Sc", 0.6244, 0.3955, 0.8415], ["Ta", 0.1728, 0.0471, 0.8662], ["Sc", 0.3711, 0.5674, 0.6315], ["Sc", 0.2023, 0.645, 0.7481], ["O", 0.9717, 0.3405, 0.8989], ["O", 0.5314, 0.76, 0.8929], ["Sc", 0.7406, 0.7966, 0.5715], ["O", 0.7805, 0.9571, 0.8841], ["O", 0.7341, 0.3399, 0.7934], ["O", 0.9874, 0.2012, 0.8343], ["Sc", 0.3709, 0.1721, 0.5659], ["O", 0.7515, 0.74, 0.8938], ["O", 0.3122, 0.0059, 0.7109], ["O", 0.0893, 0.004, 0.4939], ["Sc", 0.1274, 0.4379, 0.548], ["Sc", 0.4027, 0.0479, 0.6626], ["O", 0.9715, 0.3266, 0.765], ["Sc", 0.4039, 0.8643, 0.912], ["O", 0.644, 0.865, 0.7104], ["Sc", 0.1146, 0.6062, 0.6424], ["Sc", 0.0129, 0.8706, 0.5302], ["O", 0.7285, 0.5189, 0.939], ["O", 0.8654, 0.3621, 0.9817]]}, "definitions": "The barrier for holes is the channel's valence edge less the insulator's, and that for electrons is the insulator's conduction edge less the channel's. By our own rule, the glass's valence edge passes over one filled level for every 20 anions, which in oxides usually puts it 0.2 to 0.7 eV under the highest, and with nitrogen can put it further. Its conduction edge passes over up to as many empty levels that are spread over fewer than ten atoms.", "run_times": ["r²SCAN and HSE06 on the channel's crystal in our DFT code (8 atoms): 279 s on 16 vCPUs (AMD EPYC).", "melt, quench and vibrations of the glass with PET-MAD, 6 runs (104 atoms): 927 to 2,133 s each on 4 vCPUs (AMD EPYC, Intel Xeon).", "r²SCAN relaxation of the glass in our DFT code, 6 runs (104 atoms): 109 to 692 s each on 16 vCPUs (AMD EPYC, Intel Xeon).", "levels of the glass in our DFT code, once with HSE06 and twice with dielectric-dependent PBE0, 6 runs (104 atoms): 247 to 506 s each on 16 vCPUs (AMD EPYC, Intel Xeon).", "melt and quench of the insulator on the channel with PET-MAD, 10 runs (246 atoms): 811 to 1,333 s each on 16 vCPUs (AMD EPYC, Intel Xeon).", "r²SCAN relaxation of the stack in our DFT code, 10 runs (246 atoms): 301 to 502 s each on 16 vCPUs (AMD EPYC)."]}